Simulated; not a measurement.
{"formula": "Y3SeS2", "space_group": "P-3m1", "property": "optical response and colour of a metal", "method": {"name": "r²SCAN", "program": "dft", "known_error": "In our tests on 21 metals, its reflectance near 633 nm missed the measured one by 4 percentage points in the median, but by 19 to 28 in copper, TiN and AuAl₂, and in an earlier test by 38 in VN."}, "notes": ["The spectrum is that of independent particles, without local fields or spin–orbit coupling. The free electrons' damping isn't calculated, but taken as 0.1 eV. The transitions between bands are smeared by 0.1 eV, and their lifetimes, which would smooth peaks and dips, are left out.", "A reflectance is a flat surface's at normal incidence, and the colour is that of its mirror reflection in daylight. They and ε are means over polarisations. The film is free-standing and has that mean ε, and the sunlight is AM1.5G. The sphere is far smaller than the wavelength, and a value for a range is a mean over photon energy.", "The lowest plasmon is taken as the first energy at which ε₁ rises through zero with an ε₂ under 2, or under 5 if that zero is sharp. The strongest peak of energy loss can lie far higher."], "values": {"unscreened_plasma_energy_of_free_electrons_eV": 5.39, "least_unscreened_plasma_energy_over_polarisations_eV": 5.3, "polarisation_of_plasmon_and_onset": "none, as they are those of the mean ε", "lowest_plasmon_eV": 2.97, "interband_onset_eV": null, "width_of_clear_window_above_plasmon_eV": 0.0, "reflectance_percent": {"450 nm": 35, "550 nm": 70, "633 nm": 81, "650 nm": 82}, "permittivity_at_633_nm": {"ε1": -6.9, "ε2": 2.3}, "interband_ε2": {"0.5 eV": 62, "0.75 eV": 15, "1 eV": 6.7, "1.25 eV": 4.2, "1.5 eV": 2.9, "2 eV": 1.9, "3 eV": 1.3, "5 eV": 3.7}, "plasmonic_quality_−ε1/ε2_at_633_nm": 3.0, "colour_CIELAB": {"L*": 87, "a*": -3, "b*": 34, "C*": 34}, "sunlight_absorbed_by_an_opaque_piece_percent": 25, "daylight_through_a_10_nm_film_percent": 75, "width_of_hyperbolic_range_eV": 0.0, "absorption_of_a_small_sphere_in_water_um2_per_um3": {"400 to 700 nm": 62, "700 to 1350 nm": 3.3}, "mean_interband_ε2_from_800_to_2500_nm": 13}, "structure": {"cell": {"a": 3.957, "c": 9.736}, "sites": [["Y", "1a", 0, 0, 0], ["Y", "2d", "1/3", "2/3", 0.318], ["Se", "1b", 0, 0, 0.5], ["S", "2d", "1/3", "2/3", 0.8385]], "relaxed_in": "r²SCAN", "starting_structure": "a calculated one from the Open Quantum Materials Database"}, "ground_state": {"method": "r²SCAN", "program": "dft", "energy_above_hull_meV_per_atom": 13, "magnetic_order": "none"}, "notes_on_the_results": {"notes": ["The free electrons' plasma energy is 5.39 eV (5.4 across c and 5.3 along c). With the transitions between bands, the lowest plasmon lies at 2.97 eV, where the mean ε₁ rises through zero and ε₂, with the free electrons' part, is 1.4. By axis, the lowest plasmons are: 2.96 eV across c and 2.99 eV along c.", "The mean ε₂ of the transitions between bands is already over 1 at 0.3 eV, the lowest energy that is looked at, so no onset is given. But it falls under 1 higher up. Counting only energies below 5 eV, it stays there longest from 3.33 eV, and that stretch ends at 3.89 eV. It is over 1 at the plasmon, so no clear window, in which it would stay under 1, opens there.", "At 633 nm, depending on the polarisation, it reflects 83% across c and 76% along c, a contrast of 7 points.", "Between 0.5 and 5 eV, a small sphere of it in water absorbs with its most prominent peak at 2.34 eV, where its cross-section for each volume is 136 μm² per μm³ and ε is −3.3 + 1.6i. The sphere's plasmon needs ε₁ near −3.5 and a small ε₂."]}, "run_times": {"this_property": ["r²SCAN single point with independent-particle optics (6 atoms, 605 k-points, 85 bands, k·p interpolation between the k-points): 51 s on 4 vCPUs (AMD EPYC)."]}}